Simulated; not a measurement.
{"formula": "Ca4P2Te", "space_group": "Fd-3m", "property": "Bader charges", "method": {"name": "r²SCAN+rVV10, with Bader's analysis of the density", "program": "our DFT code", "known_error": "In our tests on over 100 crystals, our DFT code's and VASP's mean charges of an element differed by 0.01 e in the median, and by about 0.3 e at most, in perchlorates, where our DFT code's match a calculation with all the electrons."}, "notes": ["A Bader charge is not an oxidation state: in a salt it's usually smaller, and in an alloy it also counts how the atoms share the space.", "Our own script averages the atoms' charges, and gives any maximum of the density on a bond between two like atoms of a non-metal or metalloid to those atoms.", "The values leave out spin–orbit coupling.", "The remaining notes are on the crystal's structure and ground state.", "The gap in r²SCAN+rVV10 is typically 20 to 30% too narrow, by our tests."], "structure": {"origin_choice": 2, "cell": {"a": 12.287}, "sites": [["Ca", "32e", 0.2312, 0.2312, 0.2312], ["P", "16c", 0, 0, 0], ["Te", "8b", 0.375, 0.375, 0.375]], "relaxed_in": "r²SCAN+rVV10", "starting_structure": "a calculated one from the Alexandria database"}, "values": {"mean_charges_e": {"Ca": 1.45, "P": -2.13, "Te": -1.53}, "mean_basin_volumes_Å3": {"Ca": 16.4, "P": 47.9, "Te": 70.4}}, "ground_state": {"method": "r²SCAN+rVV10", "program": "our DFT code", "energy_above_hull_meV_per_atom": 77, "magnetic_order": "none"}, "notes_on_the_results": {"notes": ["The remaining notes are on the crystal's structure and ground state.", "The crystal's relaxation began in space group I4_1/amd with 14 atoms in the primitive cell, and ended within 0.03 Å of the higher symmetry of space group Fd-3m.", "The crystal lies 77 meV per atom above another structure of this formula, one built by analogy with a form of Ca₄Sb₂Te, in space group I-42d."]}, "run_times": {"this_property": ["Our DFT code, r²SCAN+rVV10 single point with Bader charges (14 atoms, 5×5×5 k-mesh): 36 s on 4 vCPUs (AMD EPYC)."]}}